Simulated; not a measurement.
{"formula": "KBaYSi2O7", "space_group": "P2_1/c", "property": "point defect", "of": {"defect": "Na on Ba's site"}, "method": {"name": "HSE06 supercell at one k-point, with the atoms held where r²SCAN left them after a search in PBEsol, and corrected for its size", "program": "VASP 6.6.1, with our DFT code for the band gap and the permittivities, and pydefect 0.10.1 for the correction", "known_error": "Only two deep acceptors' levels were checked, which were 0.06 and 0.13 eV deeper than measured; it binds localised holes less deeply than our study in r²SCAN, by up to 2 eV in the widest gaps."}, "notes": ["Charges from +1 to −1 were calculated, in a supercell of 96 atoms whose images lie 11.3 Å apart. There, at one mean-value k-point, away from Γ, VASP relaxed nine defect structures with PBEsol, and then, with r²SCAN, the best at each charge that the defect held. A relaxation stops, often at its first step in the second functional, once it is predicted to gain under 4 meV more in the first or 8 meV in the second, and that gain is counted. One that runs out of steps may have up to 50 meV left. The size correction (after Kumagai and Oba) uses a static permittivity of 9.0 to 11.9 by axis.", "Only the nearest neighbours are listed, so longer bonds may be left out.", "The remaining notes are on the crystal's structure and ground state.", "The gap in r²SCAN is typically 20 to 30% too narrow, by our tests."], "caution": "Some of these results are doubtful; see the notes after them.", "values": {"host_band_gap_eV": 6.49, "stable_charges": [0, -1], "further_charges_may_be_stable": true, "transition_levels": [{"charges": "0/-1", "above_valence_band_eV": null, "below_conduction_band_eV": null}]}, "structure": {"cell": {"a": 9.78, "b": 5.729, "c": 14.237, "beta": 117.01}, "sites": [["K", "4e", 0.0041, 0.2347, 0.1351], ["Ba", "4e", 0.4648, 0.2309, 0.328], ["Y", "4e", 0.2612, 0.2406, 0.5218], ["Si", "4e", 0.171, 0.7447, 0.1464], ["Si", "4e", 0.3265, 0.7287, 0.3786], ["O", "4e", 0.0088, 0.2404, 0.4361], ["O", "4e", 0.1777, 0.7029, 0.7638], ["O", "4e", 0.2577, 0.0013, 0.6513], ["O", "4e", 0.2639, 0.5395, 0.6271], ["O", "4e", 0.2998, 0.0347, 0.9083], ["O", "4e", 0.3239, 0.5807, 0.9612], ["O", "4e", 0.4798, 0.7431, 0.3613]], "relaxed_in": "r²SCAN", "starting_structure": "a measured one from the Crystallography Open Database"}, "ground_state": {"method": "r²SCAN", "program": "our DFT code", "energy_above_hull_meV_per_atom": 0, "magnetic_order": "none"}, "notes_on_the_results": {"notes": ["VASP then ran HSE06 on two of the defect's structures and on the perfect cell, with the atoms held. Those are the states that were stable in r²SCAN or might become so, and the hybrid hasn't tested any other charge. The valence-band top is the perfect cell's highest level, moved by r²SCAN's step from its k-point to the true top, and the gap of 6.5 eV is HSE06's by our DFT code.", "As the Fermi level rises through the gap, the defect's charge goes from 0 to −1. (0/−1) isn't settled: at a charge of 0, the study in r²SCAN, with self-interaction taken out, traps its hole, and the hybrid binds it less than that study does, and by under 0.6 eV if at all, on a structure from that study. It isn't known whether the defect can turn positive.", "Counting from the valence-band top, the study from r²SCAN's energies, in the same gap, has (0/−1) at 1.24 eV. That study's energy at a charge of 0 isn't plain r²SCAN's, whose self-interaction tends to spread a carrier. The trapped hole's energy is taken from its orbital, as calculated in the same structure without that carrier.", "At a charge of −1, it has 6 O at 2.45 to 2.92 Å, where Ba had 9 O at 2.72 to 3.06 Å (of which 3 O are now 3.34 to 3.79 Å away), and lies 0.6 Å off the site.", "With self-interaction taken out, the study in r²SCAN traps a hole 1.24 eV from the valence-band top, at a charge of 0. Methods can differ by half an eV or more on such a carrier, even on one structure.", "These further numbers aren't settled. A state at a charge of 0 isn't counted, since a carrier is bound less than in r²SCAN with its self-interaction taken out. If it is counted, then by HSE06's own states, at 0 and −1, (0/−1) lies 0.47 eV above the valence-band top.", "No starting structure put a second hole into the first one's distortion, so a state with two may lie lower than any here, which would deepen its level or add one.", "HSE06 often makes so wide a gap too narrow, by a few tenths of an eV or, in the widest, by over 2 eV, so levels may lie further from one edge or both than is given, and one just inside the true gap may be missed."]}, "run_times": {"this_property": ["Our DFT code, r²SCAN single point (48 atoms, 18 k-points): 10 s on 16 vCPUs (AMD EPYC).", "Our DFT code, HSE06 single point (48 atoms, 8 k-points): 2.5 min on 32 vCPUs (AMD EPYC).", "Our DFT code, r²SCAN single point with band energies (48 atoms, 30 k-points, bands at 4 k-points): 16 s on 16 vCPUs (AMD EPYC).", "Our DFT code, r²SCAN DFPT Γ-point phonons, permittivity and Born charges with their ground state (48 atoms, 18 k-points, further k-points of its own for the field's response): 2.6 min on 16 vCPUs (AMD EPYC).", "pydefect, finite-size charge corrections, 22 runs: 2 to 4 s each on 4 vCPUs (Intel Xeon), summing to 53 s.", "Its runs, timed or not, include those on the perfect crystal, and the semilocal search for the defect's structures."]}}